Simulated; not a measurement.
{"property": "core-level binding energies and their shifts (XPS)", "surface": "bare amorphous Al₂O₃", "species": "HfCl4 (hafnium tetrachloride), after a reaction on the surface. It is split into Cl3Hf (bonded to the surface's Al and O) and Cl (bonded to the surface's Al). Within the adsorbate 1 Hf–Cl bond opened. Within the slab 1 Al–O bond opened and 1 Al–O bond formed.", "structure_from": "r²SCAN+rVV10 in our DFT code relaxed it, after a search with a learned potential. That search was for the whole adsorbate and met this product on the way, so other products may lie lower, and the barrier to it wasn't calculated. In that functional it lies at -3.25 eV from the clean slab and the free adsorbate.", "series": ["Core levels of the products of the adsorption of the compounds MCl4 on bare amorphous Al₂O₃, changing the central atom M", "Core levels of the products of the adsorption of HfCl4 on bare Al₂O₃, changing its form and face", "Core levels of the products of the adsorption of HfCl4 on amorphous Al₂O₃, changing how the surface is ended"], "slab": "The slab was cut from a glass that the learned potential PET-MAD-S 1.6 quenched from the melt, and that r²SCAN+rVV10 relaxed to zero stress. Its lower part is held, and carries three split water molecules. That potential placed the water, and annealed the slab, and r²SCAN+rVV10 then chose among several forms. Here its cell has 36 Al, 57 O, 6 H, Hf and 4 Cl in all, on 1.11 nm², which makes 0.90 of the added species per nm². This is one patch of 1.1 nm² of one glass, whose sites differ from each other and from other patches'.", "definition": "A binding energy is the energy that takes one electron out of that atom's core shell, with the other electrons relaxed and the nuclei held, as in the main line of an X-ray photoelectron spectrum (XPS). It counts from the clean face's vacuum level, with the substrate's own lines held where they are on the clean face, as spectra are aligned in practice. A measured spectrum counts from the sample's Fermi level, and so lies several eV lower, so it's the distances between the lines here, the substrate's included, that compare with one. A shift is this line less the other, so that a positive one is a higher binding energy. Its initial-state part is the change in the depth of the shell's Kohn–Sham level without a hole, and its final-state part is the rest, which is negative where the hole is better screened. Satellites, multiplets and vibrations are left out.", "method": "Plane-wave PAW DFT in VASP 6.6.1, in r²SCAN, HSE06 and PBEsol, all on that one structure, with a cutoff of 450 eV, real-space projectors, Gaussian smearing of 0.05 eV, the Γ point, and the Coulomb kernel cut off across the vacuum. The PAW files are Al_GW, O, H, Hf_sv_GW and Cl_GW. Each energy is the difference of two self-consistent total energies, with and without the hole (ΔSCF). The hole is spherical and has no spin, and the rest of the core is frozen. The runs have no spin. The electron leaves the slab. Our own classical correction turns the thin slab, with a hole in every cell, into a thick solid with one hole. It treats the hole as a charge in a layered dielectric (after Komsa and Pasquarello, Phys. Rev. Lett. 110, 095505, 2013), whose permittivity is the slab's own answer to a field in r²SCAN. With a hole the bands' fillings are held, with few or no empty bands, so VASP's warnings of too few bands and of their order are expected. The energy is minimised until a step gains under 3 meV, or for at most 16 steps (twice, if those still gain over 30), in PBEsol from the ground state's orbitals, and then in each other functional from the last one's. That aims at the state which grows out of the ground state, though where the hole pulls an empty level down, electrons can drift into it. Charges are Bader's, from critic2, and count the hole's own. They're only a rough guide to a shift, since a hole makes its atom's basin swell, and the border between two atoms of one element moves easily. So a species' gain of Bader electrons overstates what the hole draws from the slab, most of all where its atom is bonded to the surface. A bond here is a distance within about 0.4 Å of the sum of two covalent radii.", "scale": "The calculation gives only differences, so each functional is made to match one measured line of each element, which no shift depends on: Hf 4f7/2 at 14.2 eV from the Fermi level in hafnium (as given by the X-Ray Data Booklet), with HSE06 made to match r²SCAN on HfCl4 gas instead; Cl 2p3/2 at 207.39 eV in HCl gas (as given by Beach, 1985); O 1s at 539.9 eV in H2O gas (as given by Ozaki et al., 2016); Al 2p3/2 at 72.7 eV from the Fermi level in aluminium (as given by Preobrajenski et al., 2021), with HSE06 made to match r²SCAN on AlCl3 gas instead. ", "known_errors": "Our lab check was on OH, water and small molecules on oxides, half of them on TiO₂. r²SCAN missed 14 measured shifts between two lines of one element in one sample by 0.30 eV on average, or 11% of their mean size (HSE06 by 0.31 eV and PBEsol by 0.29 eV), and by 1.1 at most, and had the right sign in 14 of the 14 of 0.2 eV or more. It missed 4 distances between lines of unlike elements by 0.34 eV on average, or 0.16% (HSE06 by 0.26 eV and PBEsol by 0.53 eV), and by 0.5 at most. That met our own marks. It had no case like this one, with such a species on this sort of substrate, so these values' errors may be larger. A transition metal's own line in a compound is less sure: r²SCAN missed 6 measured shifts of Ti, Cr, Fe and Co between gases by 0.45 eV on average, or 18% (HSE06 by 0.30 eV). The scale of Hf and Al is set in a metallic crystal, and carries over to other materials less well. On such scales r²SCAN's binding energies of gases were off from measurements by -0.1 to +0.1 eV for Sn, -1.2 to -0.3 eV for Ti, -1.1 to -0.3 eV for Cr, +0.3 to +0.4 eV for Fe and +0.2 to +0.9 eV for Co (at most 0.3%), and no other element was tested. A distance between such a line and another element's has that error too, and shifts between like compounds should be surer. On the molecules by which we chose the PAW files, r²SCAN's shifts differed on average from those of all-electron PySCF, whose whole core relaxes, by 0.04 eV for Hf (2%; 3 molecules; 0.25 eV in the final-state part alone), 0.09 eV for Cl (3%; 7 molecules; 0.03 eV in the final-state part alone), 0.03 eV for O (2%; 8 molecules; 0.05 eV in the final-state part alone) and 0.15 eV for Al (6%; 6 molecules; 0.09 eV in the final-state part alone). In tests on a few insulators and semiconductors, a line moved by 0.03 eV on average and 0.16 at most with the holes twice as far apart, at the same coverage (21 holes, in PBEsol); by 0.03 eV on average and 0.10 at most with a thicker slab (9 holes, in PBEsol); by 0.01 eV on average and 0.08 at most with a finer k-mesh (15 holes, in PBEsol); by 0.03 eV on average and 0.13 at most with a cutoff of 600 eV and exact projectors (9 holes, in r²SCAN). Between our thin slabs of one compound, the distance of the substrate's own lines from each other varies by up to about 0.4 eV (0.7 in SrTiO₃). No shift of a surface species from a free molecule was checked against measurements, and such a one also has the error of the face's vacuum level. The lines are for this coverage, and include the field of the species in the other cells. In three PBEsol tests outside metals, a quarter of the coverage moved a line by 0.14 to 0.37 eV, or 14 to 27% of the species' change to the vacuum level. A line also depends on its structure: bonds 0.02 Å shorter moved one molecule's Hf 4f by 0.22 eV.", "not_calculated": "The lines of 2 further sorts of atom in or beside the species.", "substrate": {"about": "Its own lines are of a hole on one atom near the clean slab's middle, which is only 4 Å under its outermost atoms, moved by their initial-state shifts to the mean of that element's atoms there.", "binding_energy_eV": {"Al 2p3/2": {"r²SCAN": 80.01, "HSE06": 79.96, "PBEsol": 79.77}, "O 1s": {"r²SCAN": 536.87, "HSE06": 536.83, "PBEsol": 536.89}}, "standard_deviation_of_those_atoms'_levels_in_r²SCAN_eV": {"Al": 0.31, "O": 0.49}, "electronic_permittivity_in_the_slab's_middle_in_r²SCAN": 2.8, "change_of_the_vacuum_level_from_the_clean_face's_in_r²SCAN_eV": -0.02}, "lines": [{"line": "Hf 4f7/2", "atom": "Hf1", "which_is": "Hf in Cl3Hf, bonded to 3 Cl, and to 2 O of the surface", "atoms_like_it_with_itself": 1, "bond_lengths_ang": {"Cl": [2.3, 2.35, 2.51], "surface O": [1.98, 2.12]}, "height_over_the_clean_face's_outermost_heavy_atom_ang": 1.4, "binding_energy_eV": {"r²SCAN": 23.52, "HSE06": 23.53, "PBEsol": 23.09}, "shifts": [{"from": "free HfCl4's Hf bonded to 4 Cl", "eV": {"r²SCAN": -0.75, "HSE06": -0.74, "PBEsol": -0.8}, "initial-state_part_in_r²SCAN_eV": 0.05, "final-state_part_in_r²SCAN_eV": -0.8}], "in_r²SCAN": {"bader_charge_without_and_with_the_hole_e": [2.43, 2.48], "species'_gain_of_bader_electrons_with_the_hole": 0.36, "correction_for_the_hole's_images_already_included_eV": 3.0}}, {"line": "Cl 2p3/2", "atom": "Cl2", "which_is": "Cl, bonded to Al of the surface", "atoms_like_it_with_itself": 1, "bond_lengths_ang": {"surface Al": [2.23]}, "height_over_the_clean_face's_outermost_heavy_atom_ang": 0.4, "binding_energy_eV": {"r²SCAN": 204.25, "HSE06": 204.24, "PBEsol": 204.27}, "shifts": [{"from": "free HfCl4's Cl bonded to Hf", "eV": {"r²SCAN": -1.88, "HSE06": -1.91, "PBEsol": -1.87}, "initial-state_part_in_r²SCAN_eV": -1.09, "final-state_part_in_r²SCAN_eV": -0.79}], "in_r²SCAN": {"bader_charge_without_and_with_the_hole_e": [-0.81, -0.01], "species'_gain_of_bader_electrons_with_the_hole": 0.13, "correction_for_the_hole's_images_already_included_eV": 2.84}}, {"line": "Cl 2p3/2", "atom": "Cl3", "which_is": "Cl in Cl3Hf, bonded to Hf, and to Al of the surface", "atoms_like_it_with_itself": 1, "bond_lengths_ang": {"Hf": [2.51], "surface Al": [2.3]}, "height_over_the_clean_face's_outermost_heavy_atom_ang": 1.9, "binding_energy_eV": {"r²SCAN": 206.15, "HSE06": 206.19, "PBEsol": 206.09}, "shifts": [{"from": "free HfCl4's Cl bonded to Hf", "eV": {"r²SCAN": 0.02, "HSE06": 0.04, "PBEsol": -0.05}, "initial-state_part_in_r²SCAN_eV": 0.74, "final-state_part_in_r²SCAN_eV": -0.72}], "in_r²SCAN": {"bader_charge_without_and_with_the_hole_e": [-0.72, 0.03], "species'_gain_of_bader_electrons_with_the_hole": 0.18, "correction_for_the_hole's_images_already_included_eV": 3.02}}, {"line": "Cl 2p3/2", "atom": "Cl4", "which_is": "Cl in Cl3Hf, bonded to Hf", "atoms_like_it_with_itself": 1, "bond_lengths_ang": {"Hf": [2.35]}, "height_over_the_clean_face's_outermost_heavy_atom_ang": 1.7, "binding_energy_eV": {"r²SCAN": 204.99, "HSE06": 205.0, "PBEsol": 204.98}, "shifts": [{"from": "free HfCl4's Cl bonded to Hf", "eV": {"r²SCAN": -1.14, "HSE06": -1.14, "PBEsol": -1.16}, "initial-state_part_in_r²SCAN_eV": -0.29, "final-state_part_in_r²SCAN_eV": -0.85}], "in_r²SCAN": {"bader_charge_without_and_with_the_hole_e": [-0.61, 0.1], "species'_gain_of_bader_electrons_with_the_hole": 0.17, "correction_for_the_hole's_images_already_included_eV": 3.05}}, {"line": "Cl 2p3/2", "atom": "Cl5", "which_is": "Cl in Cl3Hf, bonded to Hf", "atoms_like_it_with_itself": 1, "bond_lengths_ang": {"Hf": [2.3]}, "height_over_the_clean_face's_outermost_heavy_atom_ang": 3.0, "binding_energy_eV": {"r²SCAN": 205.45, "HSE06": 205.48, "PBEsol": 205.41}, "shifts": [{"from": "free HfCl4's Cl bonded to Hf", "eV": {"r²SCAN": -0.68, "HSE06": -0.67, "PBEsol": -0.73}, "initial-state_part_in_r²SCAN_eV": 0.07, "final-state_part_in_r²SCAN_eV": -0.75}], "in_r²SCAN": {"bader_charge_without_and_with_the_hole_e": [-0.58, 0.13], "species'_gain_of_bader_electrons_with_the_hole": 0.19, "correction_for_the_hole's_images_already_included_eV": 3.17}}, {"line": "O 1s", "atom": "O6", "which_is": "surface O bonded to 2 Al, and to Hf of the species", "atoms_like_it_with_itself": 2, "bond_lengths_ang": {"Al": [1.76, 1.89], "species Hf": [2.12]}, "height_over_the_clean_face's_outermost_heavy_atom_ang": 0.2, "binding_energy_eV": {"r²SCAN": 537.3, "HSE06": 537.31, "PBEsol": 537.34}, "shifts": [{"from": "the substrate's own line", "eV": {"r²SCAN": 0.43, "HSE06": 0.49, "PBEsol": 0.45}, "initial-state_part_in_r²SCAN_eV": 0.68, "final-state_part_in_r²SCAN_eV": -0.25}], "in_r²SCAN": {"bader_charge_without_and_with_the_hole_e": [-1.53, -0.89], "range_of_the_like_atoms'_initial-state_shifts_from_this_one_eV": [0.0, 0.12], "correction_for_the_hole's_images_already_included_eV": 2.89}}, {"line": "Al 2p3/2", "atom": "Al7", "which_is": "surface Al bonded to 4 O, and to Cl of the species", "atoms_like_it_with_itself": 1, "bond_lengths_ang": {"O": [1.8, 1.8, 1.85, 1.91], "species Cl": [2.23]}, "height_over_the_clean_face's_outermost_heavy_atom_ang": -1.0, "binding_energy_eV": {"r²SCAN": 80.37, "HSE06": 80.32, "PBEsol": 80.1}, "shifts": [{"from": "the substrate's own line", "eV": {"r²SCAN": 0.35, "HSE06": 0.36, "PBEsol": 0.33}, "initial-state_part_in_r²SCAN_eV": 0.42, "final-state_part_in_r²SCAN_eV": -0.07}], "in_r²SCAN": {"bader_charge_without_and_with_the_hole_e": [2.48, 2.88], "correction_for_the_hole's_images_already_included_eV": 2.75}}, {"line": "Al 2p3/2", "atom": "Al8", "which_is": "surface Al bonded to 3 O, and to Cl of the species", "atoms_like_it_with_itself": 1, "bond_lengths_ang": {"O": [1.67, 1.76, 1.78], "species Cl": [2.3]}, "height_over_the_clean_face's_outermost_heavy_atom_ang": -0.2, "binding_energy_eV": {"r²SCAN": 80.55, "HSE06": 80.55, "PBEsol": 80.31}, "shifts": [{"from": "the substrate's own line", "eV": {"r²SCAN": 0.54, "HSE06": 0.58, "PBEsol": 0.54}, "initial-state_part_in_r²SCAN_eV": 0.41, "final-state_part_in_r²SCAN_eV": 0.13}], "in_r²SCAN": {"bader_charge_without_and_with_the_hole_e": [2.46, 2.86], "correction_for_the_hole's_images_already_included_eV": 2.83}}, {"line": "Al 2p3/2", "atom": "Al9", "which_is": "surface Al bonded to 4 O", "atoms_like_it_with_itself": 1, "bond_lengths_ang": {"O": [1.73, 1.78, 1.8, 1.8]}, "height_over_the_clean_face's_outermost_heavy_atom_ang": -2.4, "binding_energy_eV": {"r²SCAN": 80.43, "HSE06": 80.41, "PBEsol": 80.18}, "shifts": [{"from": "the substrate's own line", "eV": {"r²SCAN": 0.42, "HSE06": 0.44, "PBEsol": 0.41}, "initial-state_part_in_r²SCAN_eV": 0.38, "final-state_part_in_r²SCAN_eV": 0.04}], "in_r²SCAN": {"bader_charge_without_and_with_the_hole_e": [2.48, 2.94], "correction_for_the_hole's_images_already_included_eV": 2.66}}], "agreement_of_the_functionals": {"shifts_whose_sign_they_agree_on": 8, "shifts_whose_sign_they_disagree_on": 0, "other_shifts_within_0.1_eV_of_zero_in_one_or_more": 1, "their_mean_span": "0.05 eV, or 7% of the shifts' mean size"}, "clean_face's_top_atoms'_binding_energies_in_r²SCAN_eV": ["O bonded to 3 Al, 0.7 Å deep: 536.45", "O bonded to 3 Al, 1.3 Å deep: 537.56", "Al bonded to 4 O, 1.8 Å deep: 80.06", "O bonded to 2 Al, 1.2 Å deep: 535.84", "O bonded to 2 Al, 0.9 Å deep: 536.95", "Al bonded to 5 O, 0.9 Å deep: 79.80", "Al bonded to 5 O, 2.2 Å deep: 80.39", "Al bonded to 3 O, 0.5 Å deep: 79.98"], "structure": {"about": "In Å, with z along the outward normal. The atoms with lines are numbered, and the rest of the species and the slab's nearest atoms follow.", "cell_ang": [[10.363, 0.0, 0.0], [-0.074, 10.699, 0.0], [0.0, 0.0, 24.0]], "atoms": ["Hf1 0.00 0.00 0.00", "Cl2 -2.04 -3.20 -1.04", "Cl3 2.00 1.45 0.44", "Cl4 1.26 -1.96 0.31", "Cl5 -1.69 0.14 1.55", "O6 -0.35 1.67 -1.26", "Al7 -0.56 -2.31 -2.44", "Al8 1.31 2.11 -1.66", "Al9 0.85 -0.19 -3.78", "O 2.27 3.39 -2.12", "O 1.04 -1.83 -3.24", "O 1.86 0.76 -2.67", "O 0.97 -0.17 -5.57", "O -0.61 0.84 -3.96", "O 0.04 -3.97 -2.81", "O -0.73 -0.68 -1.71", "Al -1.55 0.82 -2.45", "O -1.65 -2.06 -3.99", "Al -0.24 1.23 -5.74", "O -2.68 2.25 -2.68", "Al 1.54 -3.52 -3.84", "Al -1.28 -4.90 -3.38", "Al 3.57 0.59 -3.09", "O 1.26 2.49 -5.01", "O -4.33 -3.01 -3.00", "Al -3.34 -1.62 -3.59", "O 3.61 0.82 -4.87", "Al 3.85 3.58 -2.79", "Al -1.09 -2.96 -5.48", "O -2.82 -5.63 -2.93", "Al 2.13 -0.78 -6.73", "O 0.60 -3.39 -5.37", "O -3.14 -0.15 -2.61"]}, "run_times": ["the ground state of a slab in VASP, in PBEsol and then r²SCAN and then HSE06, with its answer to a field (104 atoms): 859 s on 16 vCPUs (AMD EPYC).", "a core hole of a slab in VASP, in PBEsol and then r²SCAN and then HSE06, 9 runs (104 atoms): 429 to 683 s each on 16 vCPUs (AMD EPYC, Intel Xeon)."]}